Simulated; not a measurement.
{"fragment": "chain-C6", "formula": "C6", "abbreviations": {"chain-C6": "a chain of bare carbon atoms, C6"}, "face": "Ir(111)", "about": "Part of a survey of atoms and small clusters of C, B, Si and P, some with N or O, which a precursor or co-reactant might leave in the thermal atomic layer deposition of Ir on itself. The slab was cut from the crystal at rev-vdW-DF2's lattice (a = 3.859 Å), and is 11.1 Å thick, with its lowest 67% of atoms held. In rev-vdW-DF2's tests of this slab with Cl, CO and an adatom, a finer k-mesh than the energies' moved an energy of adsorption by up to 0.02 eV (1.0%), a wider cell (where the site was the same) by 0.05 eV (2.3%), and more held layers by 0.06 eV (2.9%), where the percentages are of those energies' mean size.", "method": "Plane-wave PAW DFT. rev-vdW-DF2 made the structures and vibrations, from starts that learned potentials proposed, and r²SCAN+rVV10, optB88-vdW and RPBE are single points on those structures. optB88-vdW is close kin to rev-vdW-DF2, so their agreement shows little, and RPBE has no dispersion, so it binds large fragments too weakly. A star marks what is adsorbed. Each fragment is alone in its cell on a clean face, where a film that grows is crowded and rough. Energies are electronic, with no zero-point energy unless they say so. The slab is Ir96, with its lowest 64 atoms held, in a cell of 1.03 nm² by 27.5 Å, with a dipole correction. Its k-mesh is 2×2 shifted for structures and 3×3 shifted for energies, which are extrapolated from a Gaussian smearing of 0.2 eV. Each energy had a search for lower electronic states. rev-vdW-DF2's also tested for a magnet, and the other methods have spin only where it found one. Free molecules and solids were relaxed in rev-vdW-DF2 too, in cells and meshes of their own, and each method has one cutoff for them and the slab. Atoms count as bonded within 1.22 times the sum of their covalent radii plus 0.1 Å, and hollows of different stacking aren't told apart. Wavenumbers are with the slab held still, so by the reduced mass the stretch of a bond to one of its atoms is too low, by up to about half where that atom is much the lighter.", "search": "The learned potential PET-MAD relaxed 112 starts, which were made by docking it at random sites. It then tried 96 changes to the lowest. Another learned potential relaxed 144 more starts. DFT relaxed 3 of the proposed structures.", "known_errors": ["Against 9 binding energies of H, O and small molecules on Ru, Rh and Ir, derived from measurements, the mean absolute error was 0.33 eV (29% of the mean size) in rev-vdW-DF2, 0.49 (43%) in r²SCAN+rVV10, 0.33 (29%) in optB88-vdW and 0.29 (25%) in RPBE. In rev-vdW-DF2, all of them were too strong. RPBE's error is mostly that of NH₃ and two alkanes, which it binds too weakly or not at all. In rev-vdW-DF2, 7 differences between them of over 0.2 eV (0.61 on average) were 25% off, and 100% had the right sign. So rev-vdW-DF2 missed our pass mark (0.2 eV and 25%, with differences under 50% off and 85% right in sign). Trends between faces are barely tested. No measured case had a halogen, a precursor or a large ligand, or was on Mo or a compound.", "No measured case had B, Si, P, a bare cluster or a C–C scission, and the error in an energy of formation grows with each atom.", "A random 75 early fragments were searched again, about three times as hard and from another seed. In rev-vdW-DF2 that found a state over 0.1 eV lower (3% of a mean formation energy) in 6 of them, by at most 0.8 eV. The larger ones among them had had about 50 to 65 starts on PET-MAD, where later ones have 112."], "first_starts_that_became_something_else_on_PET-MAD": {"cyclo[C(C)CCCC]*": 1}, "formation_energy_eV": {"reaction": "6 CH4(g) → chain-C6* + 12 H2(g)", "rev-vdW-DF2": 10.26, "r²SCAN+rVV10": 11.19, "optB88-vdW": 10.31, "RPBE": 12.0, "range": "1.74 eV, 16% of their mean size (0.93 eV without RPBE)", "signs": "agree"}, "formation_energy_per_atom_eV": {"rev-vdW-DF2": 1.71, "r²SCAN+rVV10": 1.86, "optB88-vdW": 1.72, "RPBE": 2.0}, "in_rev-vdW-DF2": {"bonded": "C to 3 Ir (×2); C to 1 Ir (×2)", "bonds_to_the_slab_Å": {"C1–Ir(s)": [2.02, 2.05, 2.13], "C2–Ir(s)": [2.25], "C5–Ir(s)": [2.25], "C6–Ir(s)": [2.02, 2.05, 2.13]}, "own_bonds_Å": {"C1–C2": 1.37, "C2–C3": 1.3, "C3–C4": 1.29, "C4–C5": 1.3, "C5–C6": 1.37}, "bader_charge_e": -0.84, "bader_charges_e": {"C1": -0.27, "C2": -0.17, "C3": 0.03, "C4": 0.03, "C5": -0.17, "C6": -0.27}, "work_function_eV": {"clean": 5.75, "with_it": 5.56}, "d_band_centre_of_the_bonded_atoms_when_clean_eV": -2.13, "largest_move_of_a_slab_atom_Å": 0.14, "wavenumbers_cm-1": "120 217 250 255 299 313 330 341 413 462 463 477 488 852 1105 1460 1797 1816", "poses_and_their_eV_above_it_on_the_structures_mesh": [["C to 3 Ir (×2); C to 1 Ir (×2)", 0.0], ["C to 3 Ir (×2); C to 1 Ir (×2)", 0.09], ["C to 3 Ir (×2); C to 1 Ir", 0.21]], "structure_Å": "C1 0.00 0.00 1.36; C2 0.24 1.06 2.19; C3 0.76 2.01 2.90; C4 1.41 3.13 2.90; C5 1.97 4.06 2.19; C6 2.77 4.79 1.36; Ir(s) 1.42 -0.77 0.10; Ir(s) -0.01 1.66 0.03; Ir(s) -1.41 -0.76 0.13; Ir(s) 1.32 3.98 0.03; Ir(s) 4.15 3.95 0.10; Ir(s) 2.72 6.39 0.13"}, "run_times": ["a search for a fragment's poses with the learned potential PET-MAD (102 atoms): 846 s on 16 vCPUs (Intel Xeon).", "relaxations with a learned potential, and not DFT (102 atoms): 17 s on one shared H100.", "rev-vdW-DF2 relaxation of a slab, 4 runs (96 to 102 atoms): 58 to 342 s each on 16 vCPUs (AMD EPYC, Intel Xeon).", "rev-vdW-DF2 single point on a slab, with a search for lower electronic states, 3 runs (96 to 102 atoms): 30 to 457 s each on 16 vCPUs (AMD EPYC).", "r²SCAN+rVV10 single point on a slab, with a search for lower electronic states, 2 runs (96 to 102 atoms): 206 to 455 s each on 16 vCPUs (AMD EPYC, Intel Xeon).", "optB88-vdW single point on a slab, with a search for lower electronic states, 2 runs (96 to 102 atoms): 52 to 91 s each on 16 vCPUs (AMD EPYC, Intel Xeon).", "RPBE single point on a slab, with a search for lower electronic states, 2 runs (96 to 102 atoms): 39 to 121 s each on 16 vCPUs (AMD EPYC, Intel Xeon).", "rev-vdW-DF2 force constants of an adsorbate by finite differences in the DFT code (102 atoms): 1,408 s on 16 vCPUs (Intel Xeon)."]}